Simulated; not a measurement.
{"formula": "Sc2Te3", "space_group": "P2_1/m", "property": "Bader charges", "method": {"name": "r²SCAN+rVV10, with Bader's analysis of the density", "program": "our DFT code", "known_error": "In our tests on over 100 crystals, our DFT code's and VASP's mean charges of an element differed by 0.01 e in the median, and by about 0.3 e at most, in perchlorates, where our DFT code's match a calculation with all the electrons."}, "notes": ["Sites are numbered by element in the order of the structure's list, and are given only where an element's atoms differ by 0.05 e or more.", "A Bader charge is not an oxidation state: in a salt it's usually smaller, and in an alloy it also counts how the atoms share the space.", "Our own script averages the atoms' charges, and gives any maximum of the density on a bond between two like atoms of a non-metal or metalloid to those atoms.", "The values leave out spin–orbit coupling.", "The remaining notes are on the crystal's structure and ground state.", "The ground state's two gaps alone don't show whether spin–orbit coupling has inverted the bands.", "With spin–orbit coupling a gap in r²SCAN+rVV10 is usually too narrow, unless the bands are inverted, so it needn't be nearer the real one than the gap without."], "caution": "The crystal's structure or ground state is in some doubt; see the notes after the results.", "values": {"mean_charges_e": {"Sc": 1.68, "Te": -1.12}, "charges_of_unlike_sites_e": {"Te1": -1.12, "Te2": -1.02, "Te3": -1.21}, "mean_basin_volumes_Å3": {"Sc": 11.8, "Te": 42.0}}, "structure": {"cell": {"a": 7.201, "b": 4.113, "c": 10.368, "beta": 102.78}, "sites": [["Sc", "2e", 0.1324, 0.25, 0.1464], ["Sc", "2e", 0.2701, 0.25, 0.5102], ["Te", "2e", 0.5217, 0.25, 0.3256], ["Te", "2e", 0.748, 0.25, 0.0043], ["Te", "2e", 0.9657, 0.25, 0.6608]], "relaxed_in": "r²SCAN+rVV10", "starting_structure": "a calculated one from the Alexandria database"}, "ground_state": {"method": "r²SCAN+rVV10", "program": "our DFT code", "energy_above_hull_meV_per_atom": 15, "magnetic_order": "none"}, "notes_on_the_results": {"notes": ["The remaining notes are on the crystal's structure and ground state.", "The crystal lies 15 meV per atom above another structure of this formula, a measured one (COD 9008008) in space group Fddd.", "In r²SCAN+rVV10, a gap as narrow as this crystal's is often half the real one, or less."]}, "run_times": {"this_property": ["Our DFT code, r²SCAN+rVV10 single point with Bader charges (10 atoms, 120 k-points): 44 s on 4 vCPUs (AMD EPYC)."]}}